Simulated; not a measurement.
{"material": "amorphous La₆₆Si₁₅Hf₁₃Ba₆ oxide", "family": "amorphous high-κ oxides", "design": {"base": "La", "second": "Si", "second_percent": 15, "third": "Ba", "third_percent": 6, "fourth": "Hf", "fourth_percent": 13, "nitrogen": 0}, "nominal_atomic_percent": {"Ba": 2.3, "Hf": 4.98, "La": 25.29, "O": 61.69, "Si": 5.75}, "method": "One cell of this glass, which learned potentials quenched from the melt and DFT then relaxed. One cell's values scatter about the glass's. Springs kept the hot anions from pairing. So fast a quench leaves more disorder than a real glass has, and the composition may really crystallise or unmix. VASP then calculated the cells in r²SCAN+rVV10 at one k-point, without spin. A cell counts as relaxed if no force is over 0.15 eV/Å. A learned potential proposes how the ions follow a strain or a field, and directions in which it slides are pinned. That can leave one cell's modulus a fifth too high. The moduli are Voigt's averages, an upper bound. Neighbours are counted within 1.32 times the cation's usual distance to its three nearest anions, and their means are over the cations. The mean bond length averages each kind of bond's median. The formation energy is from the elements' crystals and molecules, whose runs had their own cutoff and k-meshes, with no correction. The electrons' responses are plain r²SCAN's. The spectrum is of independent electrons on a finer mesh, with the empty bands raised by HSE06's shift. Tauc's line is fitted where α is 30,000 to 200,000 per cm, and no gap is given where it ends well below the cells' lowest transitions. The index is at 633 nm, from ε∞ in a finite field, with that spectrum's dispersion.", "check_against_measurements": {"summary": "Against measurements on dense films and bulk glasses of oxides and oxynitrides, this method's mean error, and its root-mean-square error in a change, were: density 1% low and 5% (45 cases); Young's modulus 18% low and 21% (29 cases); index 1% high and 3% (34 cases); dielectric constant κ 3% low and 37% (76 cases); Tauc gap 13% low and 23% (31 cases, and 1 with no value). Over amorphous materials of all sorts, they were 1% high and 2% for 50 bond lengths, and 1% high and 13% for 53 coordination numbers. No formation energy or thermal conductivity was compared.", "properties": {"density": {"bar": "met", "least_change_taken_as_resolved": "12%"}, "Young's modulus": {"bar": "missed, with an error in a change of 21% (23% among films), against a bar of 11% and 64% for predicting no change", "least_change_taken_as_resolved": "26%"}, "refractive index": {"bar": "missed, with an error in a change of 4.1% among films, against a bar of 3.5% and 19% for predicting no change", "least_change_taken_as_resolved": "7%"}, "dielectric constant κ": {"bar": "missed, with an error in a change of 37% (45% among films), against a bar of 15% and 90% for predicting no change", "least_change_taken_as_resolved": "57%"}, "Tauc gap": {"bar": "missed, with an error in a change of 23%, against a bar of 9% and 39% for predicting no change", "least_change_taken_as_resolved": "26%"}, "mean bond length": {"bar": "missed, with an error in a change of 2.7% among films, against a bar of 2% and 22% for predicting no change", "least_change_taken_as_resolved": "4%"}, "mean coordination number": {"bar": "missed, with an error in a change of 13% (15% among films), against a bar of 10% and 69% for predicting no change", "least_change_taken_as_resolved": "17%"}}}, "known_limit": "In the comparison with measurements, five of nine films with much La or Zr had a calculated κ of 1.6 to 1.8 times the measured one, though two of LaLuO₃ had a third too little. So a rise in κ that comes from adding either may not be real.", "atoms_in_the_cell": {"Ba": 2, "Hf": 5, "La": 26, "O": 63, "Si": 6}, "density_g_per_cm3": 6.225, "youngs_modulus_gpa": 82.107, "mean_coordination": 6.487, "mean_bond_length_angstrom": 2.376, "formation_energy_ev_per_atom": -3.625, "static_dielectric_constant": 22.325, "refractive_index": 1.995, "tauc_gap_ev": 5.254, "bulk_modulus_gpa": 86.554, "shear_modulus_gpa": 30.594, "electronic_dielectric_constant": 3.872, "hse06_gap_between_levels_at_gamma_ev": 5.101, "failures": [], "structure_from_the_learned_potential": {"cubic_cell_side_angstrom": 11.665, "positions_angstrom": {"Ba": [[5.32, 10.241, 9.451], [8.539, 7.995, 3.871]], "Hf": [[9.08, 9.245, 11.327], [1.762, 3.817, 5.269], [8.357, 0.476, 10.153], [2.201, 0.604, 3.315], [2.047, 3.69, 1.81]], "La": [[4.9, 10.14, 4.153], [4.546, 4.292, 7.342], [9.306, 9.636, 7.836], [1.433, 4.129, 9.737], [2.958, 7.598, 7.297], [3.705, 6.627, 4.135], [0.754, 9.414, 9.672], [5.197, 2.371, 3.891], [11.284, 6.664, 0.903], [2.857, 0.995, 6.818], [10.907, 1.062, 4.755], [6.049, 8.113, 1.17], [11.011, 6.56, 8.401], [9.287, 4.085, 10.288], [7.569, 0.625, 6.409], [7.876, 0.087, 2.324], [11.435, 1.249, 0.717], [6.791, 6.611, 9.386], [3.342, 6.907, 10.655], [4.36, 1.151, 0.52], [11.027, 1.49, 8.284], [2.452, 9.419, 1.307], [9.235, 4.383, 6.521], [9.541, 3.87, 2.729], [6.184, 4.229, 0.838], [0.638, 9.175, 5.185]], "O": [[2.114, 1.684, 1.355], [7.807, 10.967, 11.63], [1.321, 7.968, 11.514], [7.025, 3.754, 3.097], [11.042, 5.494, 10.586], [4.288, 8.899, 11.566], [3.519, 0.678, 9.939], [1.332, 11.658, 8.574], [8.094, 5.459, 4.684], [2.374, 4.755, 3.485], [7.322, 8.493, 10.741], [9.882, 1.554, 2.601], [4.036, 8.284, 2.61], [0.153, 8.742, 7.456], [0.014, 3.669, 1.421], [0.656, 11.241, 2.374], [2.76, 5.395, 6.167], [1.602, 6.342, 8.864], [6.209, 6.198, 2.83], [8.747, 5.659, 8.464], [3.655, 11.281, 2.178], [5.546, 6.174, 11.466], [7.676, 11.175, 8.522], [0.851, 2.204, 6.434], [1.357, 2.384, 3.725], [6.494, 4.013, 9.535], [4.178, 3.233, 1.811], [8.296, 2.267, 8.571], [6.791, 9.711, 2.72], [1.282, 11.453, 4.977], [6.277, 1.542, 1.59], [3.764, 0.553, 4.595], [9.078, 2.372, 5.511], [6.886, 8.428, 7.905], [10.222, 10.508, 1.077], [5.747, 8.045, 5.423], [7.852, 9.689, 5.884], [9.99, 10.9, 9.819], [4.59, 6.403, 8.56], [1.518, 11.131, 11.186], [6.606, 0.56, 4.324], [6.443, 1.468, 10.218], [2.906, 8.811, 5.22], [10.345, 6.747, 5.838], [8.503, 4.488, 0.78], [10.552, 6.084, 3.198], [9.273, 7.903, 1.08], [2.34, 4.889, 0.204], [3.502, 2.866, 5.651], [10.938, 3.829, 8.36], [2.95, 8.91, 9.079], [10.035, 11.624, 6.761], [10.261, 10.332, 3.787], [2.958, 3.148, 8.376], [10.176, 8.278, 9.893], [11.409, 4.513, 5.104], [9.745, 1.824, 10.796], [5.442, 10.359, 6.666], [5.888, 2.183, 7.585], [0.225, 8.731, 2.434], [0.969, 1.834, 10.27], [5.474, 4.759, 4.946], [1.018, 6.908, 4.618]], "Si": [[6.703, 5.123, 3.954], [11.083, 10.127, 2.397], [11.29, 6.107, 4.655], [6.442, 9.062, 6.484], [6.686, 2.503, 8.972], [1.929, 0.529, 10.014]]}}, "structure_relaxed_by_dft": {"cubic_cell_side_angstrom": 11.668, "positions_angstrom": {"Ba": [[5.321, 10.228, 9.498], [8.534, 8.011, 3.89]], "Hf": [[9.05, 9.283, 11.349], [1.77, 3.795, 5.273], [8.359, 0.485, 10.137], [2.198, 0.594, 3.361], [2.054, 3.678, 1.798]], "La": [[4.877, 10.139, 4.194], [4.558, 4.304, 7.325], [9.286, 9.622, 7.835], [1.416, 4.128, 9.738], [3.051, 7.627, 7.307], [3.662, 6.624, 4.135], [0.773, 9.405, 9.687], [5.21, 2.373, 3.884], [11.189, 6.761, 0.822], [2.971, 1.05, 6.921], [10.899, 1.028, 4.727], [6.048, 8.107, 1.203], [11.031, 6.589, 8.43], [9.293, 4.045, 10.226], [7.566, 0.626, 6.424], [7.865, 0.075, 2.326], [11.458, 1.252, 0.711], [6.813, 6.602, 9.406], [3.352, 6.89, 10.68], [4.35, 1.106, 0.533], [11.064, 1.471, 8.226], [2.439, 9.422, 1.327], [9.325, 4.419, 6.47], [9.557, 3.876, 2.671], [6.182, 4.198, 0.839], [0.609, 9.157, 5.214]], "O": [[2.128, 1.671, 1.367], [7.779, 11.005, 11.634], [1.342, 7.943, 11.538], [7.047, 3.771, 3.091], [11.051, 5.456, 10.566], [4.275, 8.896, 11.598], [3.552, 0.679, 9.917], [1.364, 11.644, 8.563], [8.121, 5.475, 4.686], [2.396, 4.727, 3.479], [7.313, 8.507, 10.736], [9.861, 1.565, 2.596], [4.015, 8.291, 2.634], [0.064, 8.784, 7.501], [0.018, 3.621, 1.388], [0.632, 11.273, 2.387], [2.732, 5.409, 6.176], [1.606, 6.357, 8.866], [6.202, 6.216, 2.858], [8.778, 5.685, 8.427], [3.65, 11.266, 2.233], [5.564, 6.164, 11.48], [7.651, 11.17, 8.529], [0.877, 2.215, 6.434], [1.348, 2.375, 3.732], [6.474, 4.031, 9.436], [4.178, 3.222, 1.812], [8.261, 2.221, 8.566], [6.757, 9.725, 2.741], [1.251, 11.411, 4.963], [6.263, 1.543, 1.602], [3.749, 0.562, 4.656], [9.135, 2.377, 5.578], [6.896, 8.412, 7.925], [10.214, 10.55, 1.064], [5.697, 8.032, 5.473], [7.801, 9.713, 5.897], [9.943, 10.839, 9.822], [4.624, 6.398, 8.581], [1.55, 11.131, 11.196], [6.612, 0.575, 4.335], [6.442, 1.509, 10.263], [2.879, 8.832, 5.26], [10.428, 6.864, 5.734], [8.496, 4.465, 0.709], [10.577, 6.077, 3.116], [9.162, 7.991, 1.163], [2.375, 4.853, 0.173], [3.536, 2.897, 5.644], [10.95, 3.814, 8.337], [2.95, 8.909, 9.099], [10.018, 11.585, 6.75], [10.225, 10.342, 3.777], [2.965, 3.135, 8.359], [10.249, 8.218, 10.074], [11.446, 4.567, 5.072], [9.803, 1.795, 10.724], [5.38, 10.333, 6.734], [5.824, 2.114, 7.595], [0.196, 8.75, 2.395], [0.999, 1.831, 10.261], [5.505, 4.748, 4.979], [1.075, 6.938, 4.47]], "Si": [[6.718, 5.133, 3.967], [11.065, 10.153, 2.392], [11.344, 6.147, 4.562], [6.409, 9.058, 6.519], [6.652, 2.484, 8.959], [1.955, 0.521, 10.008]]}}, "run_times": ["melt and quench on the learned potential PET-MAD-S 1.6 (with VASP's single points, to correct its pressure), 6 runs (96 to 104 atoms): 8,862 to 11,194 s each on 4 vCPUs (AMD EPYC).", "r²SCAN+rVV10 relaxation in VASP, 6 runs (96 to 104 atoms): 633 to 12,178 s each on 16 vCPUs (AMD EPYC, Intel Xeon).", "r²SCAN response to a field in VASP, 4 runs (102 to 104 atoms): 2,116 to 5,273 s each on 16 vCPUs (AMD EPYC, Intel Xeon).", "r²SCAN+rVV10 force constants in VASP, 4 runs (102 to 104 atoms): 1,206 to 1,996 s each on 16 vCPUs (AMD EPYC).", "r²SCAN+rVV10 elastic constants in VASP, 6 runs (96 to 104 atoms): 1,924 to 6,174 s each on 16 vCPUs (AMD EPYC, Intel Xeon).", "HSE06 levels in VASP, 4 runs (102 to 104 atoms): 374 to 715 s each on 16 vCPUs (AMD EPYC, Intel Xeon).", "r²SCAN optical spectrum in VASP, 4 runs (102 to 104 atoms): 1,755 to 2,282 s each on 16 vCPUs (AMD EPYC)."]}